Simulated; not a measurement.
{"formula": "FrTl2NbS4", "space_group": "I-42m", "property": "relaxed structure and formation energy", "method": {"name": "r²SCAN+rVV10", "program": "our DFT code", "known_error": "On compounds with a large volume per atom in our tests, it missed measured formation enthalpies by 0.06 eV per atom and volumes by 1.7% on average."}, "notes": ["A learned potential took the relaxation's first steps, and DFT finished it. No distortion of lower symmetry was looked for, except any that an order of spins or orbitals brings, so the crystal may be unstable against one.", "The values with spin–orbit coupling rest on a further run, with no atom moved. All the others leave it out. In our tests on six compounds, our DFT code and VASP differed by 0.01 eV per atom on average in the coupling's effect on the formation energy.", "The hull is built from a list of measured and predicted phases of these elements, in the same method. Most of those were relaxed by a learned potential and then loosely by DFT, which in a few left the potential's cell as it was.", "Our list of phases has no other structure of this formula, so none was compared.", "Nearly all the compounds of Fr from which the hull is built are copies of like elements' compounds, so a missing competing phase is likelier than usual.", "Francium has no stable isotope, so this crystal is radioactive.", "The gap in r²SCAN+rVV10 is typically 20 to 30% too narrow, by our tests.", "With spin–orbit coupling a gap in r²SCAN+rVV10 is usually too narrow, so it needn't be nearer the real one than the gap without."], "values": {"formation_energy_eV_per_atom": -0.979, "energy_above_hull_meV_per_atom": 24, "band_gap_eV": 2.71, "gap_is_direct": true, "least_direct_gap_eV": 2.71, "density_g_per_cm3": 5.65, "volume_Å3_per_atom": 31.35, "magnetic_order": "none", "formation_energy_with_spin_orbit_eV_per_atom": -0.943, "band_gap_with_spin_orbit_eV": 2.55, "least_direct_gap_with_spin_orbit_eV": 2.6, "dimensions_of_bonding": 3, "is_polar": false, "nearest_neighbours_Å": {"Nb–S": 2.29, "Tl–S": 3.11, "Fr–S": 3.53}, "neighbours": {"Fr": "8 S (4 at 3.53 and 4 at 3.75 Å) and 4 Tl at 3.85 Å [FrS₈ triangular dodecahedron]", "Tl": "4 S at 3.11 Å, 2 Fr at 3.85 Å and 2 Nb at 3.85 Å", "Nb": "4 S at 2.29 Å [NbS₄ tetrahedron]", "S": "1 Nb at 2.29 Å, 2 Tl at 3.11 Å and 2 Fr at 3.53 and 3.75 Å"}, "lowest_mixture_of_other_formulas": [{"formula": "Tl3NbS4", "space_group": "I-43m", "share_of_atoms": 0.667, "formation_energy_eV_per_atom": -0.772, "structure_is_from": "the Materials Project"}, {"formula": "Fr3NbS4", "space_group": "Pnma", "share_of_atoms": 0.333, "formation_energy_eV_per_atom": -1.467, "structure_is_by_analogy": true}], "energy_above_that_mixture_meV_per_atom": 24}, "structure": {"cell": {"a": 7.702, "c": 8.455}, "sites": [["Fr", "2a", 0, 0, 0], ["Tl", "4c", 0, 0.5, 0], ["Nb", "2b", 0, 0, 0.5], ["S", "8i", 0.1753, 0.1753, 0.3514]], "relaxed_in": "r²SCAN+rVV10", "before_relaxation": {"source": "a guess, made by putting other elements into another crystal's structure, with its cell estimated from like compounds, by learned potentials and a fit to DFT's volumes", "space_group": "I-42m", "cell": {"a": 7.795, "c": 8.48}, "sites": [["Fr", "2a", 0, 0, 0], ["Tl", "4c", 0, 0.5, 0], ["Nb", "2b", 0, 0, 0.5], ["S", "8i", 0.1738, 0.1738, 0.3505]]}}, "notes_on_the_results": {"notes": ["Through its 4 S, Tl shares edges with 2 Nb, and corners with 4 Tl (Tl–S–Tl 122°). Through its 4 S, Nb shares edges with 4 Tl. That count leaves out Fr.", "The formation energy is relative to bcc Fr (a calculated form, as the solid has never been made), hcp Tl, bcc Nb and orthorhombic S₈.", "The relaxed crystal is itself among the listed phases, one built by analogy with a form of CsTl₂NbS₄.", "No moments survive from a start with parallel spins.", "The band gap is direct, at the zone-boundary point k = (0.5, 0.5, 0). The conduction bands are as low at a point near k = (0, 0, 0.7), to within 0.01 eV. Here k is in the reciprocal axes of the conventional cell."]}, "run_times": {"relaxation_and_ground_state": ["The learned potential PET-MAD, first guess at the structure, which DFT may not use (8 atoms): 11 s on 4 vCPUs (AMD EPYC).", "Our DFT code, r²SCAN+rVV10 single point, 3 runs (8 atoms): from 25 s (3×3×3 k-mesh) to 56 s (32 k-points, spin-polarised) on 4 vCPUs (Intel Xeon), summing to 1.9 min.", "Our DFT code, r²SCAN+rVV10 relaxation (8 atoms, 32 k-points, 5 steps): 79 s on 4 vCPUs (Intel Xeon).", "Our DFT code, r²SCAN+rVV10 single point with band energies, 2 runs (8 atoms, 45 k-points): 29 s (bands at 10 k-points) and 34 s (bands at 35 k-points) on 4 vCPUs (Intel Xeon).", "Our DFT code, r²SCAN+rVV10+SOC single point with band energies (8 atoms, 3×3×3 k-mesh, bands at 7 k-points): 95 s on 4 vCPUs (Intel Xeon).", "Our DFT code, r²SCAN+rVV10+SOC single point with band energies (8 atoms, 3×3×3 k-mesh, with a search for the band edges over many further k-points): 1.7 min on 16 vCPUs (Intel Xeon).", "Together these used 51 vCPU-minutes."]}}